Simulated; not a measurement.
{"formula": "Mg3AsN", "space_group": "Pm-3m", "property": "electric field gradients and quadrupole couplings", "method": {"name": "r²SCAN", "program": "dft", "known_error": "In our tests on 74 crystals, 83 quadrupole couplings of various elements lay typically 10% from the measured ones, and within 25% four times in five, though small ones can be far off."}, "notes": ["The gradients are for atoms at rest. Vzz is the tensor's principal value of largest size. A coupling is the size of eQVzz/h, for the isotope's tabulated quadrupole moment Q (Stone, IAEA, INDC(NDS)-0833, 2021).", "The remaining notes are on the crystal's structure and ground state.", "The gap in r²SCAN is typically 20 to 30% too narrow, by our tests."], "structure": {"cell": {"a": 4.204}, "sites": [["Mg", "3c", 0, 0.5, 0.5], ["As", "1a", 0, 0, 0], ["N", "1b", 0.5, 0.5, 0.5]], "relaxed_in": "r²SCAN", "starting_structure": "a calculated one from the Materials Project"}, "values": {"sites": {"Mg": {"Vzz_1e21_V_per_m2": -4.67, "asymmetry": 0.0, "Vzz_axis": "along ⟨100⟩ (towards a neighbouring N)", "isotope": "25Mg", "quadrupole_coupling_size_MHz": 22.5, "highest_NQR_line_MHz": 6.74}, "As": {"Vzz_1e21_V_per_m2": 0.0}, "N": {"Vzz_1e21_V_per_m2": 0.0}}}, "ground_state": {"method": "r²SCAN", "program": "dft", "energy_above_hull_meV_per_atom": 0, "magnetic_order": "none"}, "notes_on_the_results": {"notes": ["Among the atoms of Mg, Vzz lies along 3 different directions."]}, "run_times": {"this_property": ["r²SCAN single point with electric field gradients (5 atoms, 500 k-points): 3 s on 4 vCPUs (AMD EPYC)."]}}